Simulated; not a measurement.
{"formula": "Mg2ZnIn8", "space_group": "P4/mmm", "property": "plasma frequency and Fermi velocity", "method": {"name": "r²SCAN", "program": "The DFT code and BoltzTraP2 26.3.1", "known_error": "In our tests on 28 metals, its plasma frequencies missed the measured ones by 13% in the median and were mostly too high, most of all in the magnets Fe and FeSn, at 1.7 and 2.6 times the measured."}, "notes": ["BoltzTraP2 interpolated the bands from 3318 irreducible k-points. The sums over the Fermi surface are at 300 K, without spin–orbit coupling. The plasma frequency is Drude's, unscreened. All electrons are taken to have one mean free path λ, which isn't calculated. Correlations that make electrons heavier are left out."], "structure": {"cell": {"a": 4.56, "c": 12.791}, "sites": [["Mg", "2g", 0, 0, 0.3241], ["Zn", "1a", 0, 0, 0], ["In", "2e", 0, 0.5, 0.5], ["In", "2h", 0.5, 0.5, 0.3142], ["In", "4i", 0, 0.5, 0.1371]], "relaxed_in": "r²SCAN", "starting_structure": "a calculated one from the Alexandria database"}, "values": {"plasma_frequency_eV": 7.52, "rms_fermi_velocity_1e5_m_per_s": 11.6, "resistivity_times_mean_free_path_1e-16_ohm_m2": 10.6, "lowest_plasma_frequency_eV": 7.15, "highest_plasma_frequency_eV": 7.7, "resistivity_times_mean_free_path_along_best_axis_1e-16_ohm_m2": 10.1, "resistivity_times_mean_free_path_along_worst_axis_1e-16_ohm_m2": 11.6}, "ground_state": {"method": "r²SCAN", "program": "dft", "energy_above_hull_meV_per_atom": 44, "magnetic_order": "none"}, "notes_on_the_results": {"notes": ["The plasma frequency is 7.70 eV in the ab plane and 7.15 along c, with a root mean square of 7.52. On their own k-mesh, these sums have 0.39 states per eV and atom at the Fermi level.", "The resistivity times λ is 10.1 × 10⁻¹⁶ Ω m² in the ab plane and 11.6 along c, with a harmonic mean of 10.6."]}, "run_times": {"this_property": ["r²SCAN single point with band energies (11 atoms, 243 k-points, bands at 40 k-points): 22 s on 4 vCPUs (AMD EPYC).", "r²SCAN single point with band energies, 11 runs (11 atoms, 243 k-points): from 9 s (bands at 90 k-points) to 48 s (bands at 1,659 k-points) on 16 vCPUs (AMD EPYC), summing to 4.8 min.", "BoltzTraP2, band interpolation and Boltzmann transport, 5 runs (11 atoms): from 15 s (10 bands, 192 irreducible k-points) to 27 s (10 bands, 1,245 irreducible k-points) on 4 vCPUs (AMD EPYC), summing to 1.7 min.", "BoltzTraP2, band interpolation and Boltzmann transport (11 atoms, 10 bands, 3,318 irreducible k-points): 75 s on 32 vCPUs (AMD EPYC).", "Together these used 2.1 vCPU-hours."]}}